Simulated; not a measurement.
{"formula": "Nb2O5", "space_group": "P2_12_12_1", "property": "effective masses", "method": {"name": "r²SCAN without spin–orbit coupling or phonons, as the bare bands' conductivity masses, averaged over each edge's carriers at 300 K", "program": "The DFT code and BoltzTraP2 26.3.1"}, "notes": ["A carrier's mass is the harmonic mean over directions.", "The distance to the next band is the least at one k-point, among the states within 0.1 eV of the edge.", "Coordinates of k are in the reciprocal axes of the conventional cell.", "The remaining notes are on the crystal's structure and ground state.", "In a wide-gap oxide of Ti, V, Nb, Ta, Mo or W, the gap in r²SCAN is typically 0 to 15% below the measured edge of absorption, by our tests."], "caution": "Some of these results are doubtful; see the notes after them.", "structure": {"cell": {"a": 5.068, "b": 7.406, "c": 10.91}, "sites": [["Nb", "4a", 0.0796, 0.052, 0.2429], ["Nb", "4a", 0.1646, 0.5891, 0.9549], ["O", "4a", 0.0141, -0.0144, 0.4144], ["O", "4a", 0.0583, 0.3087, 0.5464], ["O", "4a", 0.1034, 0.0108, 0.6849], ["O", "4a", 0.1373, 0.6142, 0.3907], ["O", "4a", 0.1161, 0.3027, 0.2927]], "relaxed_in": "r²SCAN", "starting_structure": "a calculated one from the Materials Project"}, "values": {"electron_mass_mₑ": 4.9, "electron_masses_by_direction_mₑ": {"along a": 3.5, "along b": 5.9, "along c": 6.3}, "electron_density_of_states_mass_mₑ": 7.2, "effective_density_of_conduction_states_at_300_K_per_cm3": 4.9e+20, "conduction_bottom_at": "Γ", "distance_to_the_next_conduction_band_eV": 0.0, "hole_mass_mₑ": 4.2, "hole_masses_by_direction_mₑ": {"along a": 2.1, "along b": 7.9, "along c": 9.5}, "hole_density_of_states_mass_mₑ": 6.2, "effective_density_of_valence_states_at_300_K_per_cm3": 3.9e+20, "valence_top_at": "near k = (0, 0.29, 0)", "distance_to_the_next_valence_band_eV": 0.0}, "measured": ["Measured on Nb2O5 (phase not stated): electron mass 3 m_e (density-of-states).", "Measured on Nb2O5 (α): electron mass 4 m_e (oxygen-deficient, n-type, Seebeck effect)."], "ground_state": {"method": "r²SCAN", "program": "dft", "energy_above_hull_meV_per_atom": 66, "magnetic_order": "none"}, "notes_on_the_results": {"notes": ["With spin–orbit coupling the conduction bottom is at a point near k = (0.21, 0, 0), so the electrons' masses may differ from these.", "The remaining notes are on the crystal's structure and ground state.", "The crystal's relaxation moved far from the starting structure.", "The crystal lies 66 meV per atom above another structure of this formula, a measured one (COD 1528678) in space group C2/c."], "on_the_method": {"known_error": "We have no test on bands as narrow as its electrons' and holes', whose masses depend strongly on the functional, and whose real carriers often hop as small polarons."}}, "run_times": {"this_property": ["r²SCAN single point with band energies, 5 runs (28 atoms, 45 k-points): from 15 s (bands at 36 k-points) to 76 s (bands at 320 k-points) on 16 vCPUs (AMD EPYC), summing to 4.3 min.", "r²SCAN single point with band energies (28 atoms, 45 k-points, bands at 1 k-point): 22 s on 4 vCPUs (AMD EPYC).", "BoltzTraP2, band interpolation and Boltzmann transport (28 atoms, 12 bands, 425 irreducible k-points): 5 s on 4 vCPUs (AMD EPYC).", "Together these used 71 vCPU-minutes."]}}